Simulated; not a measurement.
{"formula": "Sc3BO6", "space_group": "Cmc2_1", "property": "piezoelectric response", "method": {"name": "r²SCAN, from the Berry phases and stresses of strained cells, the Born charges and the vibrations at Γ, at 0 K", "program": "dft", "known_error": "In our tests of r²SCAN on three crystals like wurtzite, d₃₃ was 2 to 20% from the measured one, and a soft crystal's coefficients, or those whose electrons' and atoms' parts largely cancel, can be much further off."}, "notes": ["The coefficients are the independent ones of one domain, in Voigt's notation, with x along a and y in the plane of a and b. e is for a held strain, and d for a free crystal. Both change sign in the inverted crystal.", "The remaining notes are on the crystal's structure and ground state.", "The gap in r²SCAN is typically 20 to 30% too narrow, by our tests."], "structure": {"cell": {"a": 8.159, "b": 10.212, "c": 4.84}, "sites": [["Sc", "4a", 0, 0.1021, 0], ["Sc", "8b", 0.1903, 0.3933, 0.0569], ["B", "4a", 0, 0.3044, 0.6066], ["O", "4a", 0, 0.2942, 0.3001], ["O", "4a", 0, 0.4411, 0.72], ["O", "8b", 0.1447, 0.24, 0.742], ["O", "8b", 0.1617, 0.0198, 0.281]], "relaxed_in": "r²SCAN", "starting_structure": "a calculated one from the Alexandria database"}, "values": {"largest_longitudinal_e_C_per_m2": 0.99, "largest_longitudinal_d_pC_per_N": 4.8, "largest_shear_d_pC_per_N": 8.1, "size_of_hydrostatic_d_pC_per_N": 4.9, "largest_longitudinal_g_mV_m_per_N": 33.5, "largest_thickness_coupling_k2_percent": 2.4, "largest_shear_thickness_coupling_k2_percent": 3.4, "largest_clamped_film_e31f_C_per_m2": 1.26, "largest_harvesting_figure_GPa": 10.8, "e_C_per_m2": {"e15": 0.04, "e24": -0.59, "e31": -0.62, "e32": -1.3, "e33": -0.17}, "d_pC_per_N": {"d15": 0.5, "d24": -8.1, "d31": -1.0, "d32": -4.9, "d33": 1.1}, "elastic_constants_GPa": {"C11": 361, "C12": 74.6, "C13": 118, "C22": 271, "C23": 97.1, "C33": 404, "C44": 72.8, "C55": 79.9, "C66": 50.5}}, "ground_state": {"method": "r²SCAN", "program": "dft", "energy_above_hull_meV_per_atom": 56, "magnetic_order": "none"}, "notes_on_the_results": {"notes": ["The longitudinal e is largest in size along (x, y, z) = (0.00, 0.80, 0.60), at −0.99 C/m². Of that, −0.07 comes from the electrons with the atoms held, and −0.92 from the atoms' shifts.", "A plate's most nearly longitudinal thickness vibration has a coupling k² of up to 2.4%, with the plate's normal along (x, y, z) = (0.00, 0.84, 0.54). Along it, the static permittivity with the cell held is 15.6, and the stiffness against stretching is 271 GPa. A shear thickness vibration's k² is up to 3.4%, with the normal along b. Its motion is along (x, y, z) = (0.00, 0.00, 1.00), with an e of 0.59 C/m² in size and a stiffness at zero field of 72.8 GPa. The static permittivity along that normal is 15.2.", "In a film that its substrate holds in the plane, the transverse coefficient e₃₁,f, which is the charge on its faces for a stretch in the plane, is up to 1.26 C/m² in size, with the film's normal along c. With that normal, e₃₁,f is −1.26 C/m² for a stretch along (x, y, z) = (0.00, 1.00, 0.00), against −0.57 for one across that. Of the −1.26, −0.26 comes from the electrons with the atoms held, and −1.00 from the atoms' shifts, to which the vibration at 240 cm⁻¹ (82% Sc and 17% O, by kinetic energy) gives −0.52. The harvesting figure e₃₁,f²/ε is up to 10.8 GPa, with the normal along c, where the film's relative permittivity is 16.6.", "In size, the largest longitudinal d is 4.8 pC/N, along (x, y, z) = (0.00, 0.83, 0.56). The largest voltage coefficient g of a plate with electrodes on its faces, which is d over the free crystal's permittivity, both along its normal, is 33.5 mV m/N, along (x, y, z) = (0.00, 0.84, 0.54). The largest shear coefficient of any cut is 8.1 pC/N in size, with the field along b, and the shear in a plane that contains the field. The hydrostatic coefficient, which is the polarisation that an equal pressure on all sides gives, is 4.9 pC/N in size. For a field along the polar axis, in whichever sense gives the larger result, the least of the three principal strain coefficients is −1.1 pC/N."]}, "run_times": {"this_property": ["r²SCAN DFPT Γ-point phonons, permittivity and Born charges with their ground state (20 atoms, 54 k-points, further k-points of its own for the field's response): 3.0 min on 4 vCPUs (Intel Xeon 6975P-C).", "r²SCAN single point with Berry-phase polarisation, 7 runs (20 atoms, 80 k-points): 15 to 26 s each on 4 vCPUs (AMD EPYC), summing to 2.4 min.", "Together these used 22 vCPU-minutes."]}}